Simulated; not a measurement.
{"formula": "SrYScTe4", "space_group": "P2/m", "property": "orbital make-up of the electronic states", "method": {"name": "r²SCAN+rVV10, with Löwdin's projections of the states", "program": "our DFT code", "known_error": "In our tests on 61 crystals, our DFT code and VASP agreed within 0.05 eV on a centre and 1 point on a share nine times in ten, but another choice of orbitals often changes a share by 10 to 60% of itself, and typically moves a centre by 0.1 eV, or by 0.3 for an early metal's d and 0.7 for a metal's p."}, "notes": ["Our DFT code projects the states on free atoms' orbitals, made orthogonal by Löwdin's method, and our own script averages over energy, so counts and shares are approximate.", "A shell's centre is the mean energy of the middle 80% of its filled states, over all its element's atoms, and its marks are the means around their 10% and 90% points. Its count includes its share of the bonds, so a formally empty shell has one too.", "Energies are from the valence-band top, and states are counted down to −17 eV. A shell may have gaps between its marks, so its centre is a mean and needn't be a level. Weight in a distant band can pull a mark far out, and the centre too.", "The shares of the highest filled and the lowest empty state are means over any states that are degenerate with them. Those within 0.3 eV can differ, since a flatter band nearby can outweigh that state.", "The rest of the states lies in shells that aren't named, such as most elements' outer s, or in no orbital, as between the atoms. Most metals' empty p shells aren't projected on, so their neighbours' counts and shares take in part of that weight.", "The empty d shell of Sr is projected on for the shares, and not for the counts.", "The d shells of Sr, Y and Sc are wide enough to take in part of the neighbours' states, so their weight in the filled states can be too high.", "These states are calculated without spin–orbit coupling, which would split Te 5p.", "The remaining notes are on the crystal's structure and ground state.", "Without spin–orbit coupling, a narrow gap in r²SCAN+rVV10 of a compound of Sb, Te, Hg or Tl can be too wide as well as too narrow.", "With spin–orbit coupling a gap in r²SCAN+rVV10 is usually too narrow, so it needn't be nearer the real one than the gap without."], "structure": {"cell": {"a": 7.324, "b": 4.351, "c": 7.895, "beta": 107.87}, "sites": [["Sr", "1a", 0, 0, 0], ["Y", "1f", 0, 0.5, 0.5], ["Sc", "1g", 0.5, 0, 0.5], ["Te", "2m", 0.2576, 0, 0.729], ["Te", "2n", 0.2764, 0.5, 0.2731]], "relaxed_in": "r²SCAN+rVV10", "starting_structure": "a calculated one, made by putting other elements into a structure from the Materials Project or the Crystallography Open Database and relaxing it with the learned potential PET-OMat"}, "values": {"filled_shells": {"Y 4d": {"electrons_per_atom": 1.9, "centre_eV": null, "lower_mark_eV": null, "upper_mark_eV": -1.2}, "Sc 3d": {"electrons_per_atom": 1.7, "centre_eV": null, "lower_mark_eV": null, "upper_mark_eV": -1.4}, "Te 5s": {"electrons_per_atom": 1.8, "centre_eV": -10.62, "lower_mark_eV": -11.2, "upper_mark_eV": -9.7}, "Te 5p": {"electrons_per_atom": 4.8, "centre_eV": -2.2, "lower_mark_eV": -3.5, "upper_mark_eV": -0.9}}, "shares_within_0.3_eV_of_the_valence_band_top_percent": {"Te 5p": 92, "Sc 3d": 2, "Sr 4d": 2, "Y 4d": 2, "Te 5s": 1, "the rest": 1}, "shares_within_0.3_eV_of_the_conduction_band_bottom_percent": {"Sc 3d": 62, "Sr 4d": 19, "Y 4d": 9, "Te 5p": 4, "the rest": 5}, "shares_of_the_highest_filled_state_percent": {"Te 5p": 98, "the rest": 1}, "shares_of_the_lowest_empty_state_percent": {"Sc 3d": 60, "Sr 4d": 24, "Y 4d": 10, "Te 5p": 2, "the rest": 4}}, "ground_state": {"method": "r²SCAN+rVV10", "program": "our DFT code", "energy_above_hull_meV_per_atom": 36, "magnetic_order": "none"}, "notes_on_the_results": {"notes": ["Part of Y 4d lies far down, among the s bands, which pull its lower mark down to −9.0 eV, and can pull its centre too, which comes out at −2.65 eV, so neither is given as a value.", "Part of Sc 3d lies far down, among the s bands, which pull its lower mark down to −6.6 eV, and can pull its centre too, which comes out at −2.42 eV, so neither is given as a value."]}, "run_times": {"this_property": ["Our DFT code, r²SCAN+rVV10 single point with density of states, 2 runs (7 atoms, 140 k-points, 832-point k-mesh for the density of states): 26 to 28 s each on 16 vCPUs (AMD EPYC).", "Of these, the runs added for the analysis of the shells (methods run: r²SCAN+rVV10) used 7.5 vCPU-minutes.", "Of these, the runs added for the analysis of the band edges (methods run: r²SCAN+rVV10) used 6.9 vCPU-minutes.", "A calculation may also rest on runs that weren't added for it."]}}